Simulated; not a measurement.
{"formula": "Ba2In2Sn5", "space_group": "P4/mmm", "property": "Bader charges", "method": {"name": "r²SCAN, with Bader's analysis of the density", "program": "our DFT code", "known_error": "In our tests on over 100 crystals, our DFT code's and VASP's mean charges of an element differed by 0.01 e in the median, and by about 0.3 e at most, in perchlorates, where our DFT code's match a calculation with all the electrons."}, "notes": ["Sites are numbered by element in the order of the structure's list, and are given only where an element's atoms differ by 0.05 e or more.", "A Bader charge is not an oxidation state: in a salt it's usually smaller, and in an alloy it also counts how the atoms share the space.", "Our own script averages the atoms' charges, and gives any maximum of the density on a bond between two like atoms of a non-metal or metalloid to those atoms.", "Electrons between the atoms, as in an electride, count as an atom's unless the density has a maximum there.", "The values leave out spin–orbit coupling.", "The remaining notes are on the crystal's structure and ground state.", "r²SCAN puts grey tin, the reference for Sn, about 0.1 eV per atom too far below white tin, the metal (against the real difference in Mehl et al., arXiv:2010.07168). So a metal's formation energy can be about 0.1 eV too high for each Sn atom, as our fit to measured intermetallics also finds, with a wide scatter. That changes its energy above the hull only where elemental Sn is a competing phase."], "structure": {"cell": {"a": 5.016, "c": 11.138}, "sites": [["Ba", "1a", 0, 0, 0], ["Ba", "1b", 0, 0, 0.5], ["In", "2h", 0.5, 0.5, 0.3733], ["Sn", "1c", 0.5, 0.5, 0], ["Sn", "4i", 0, 0.5, 0.2256]], "relaxed_in": "r²SCAN", "starting_structure": "a calculated one from the Alexandria database"}, "values": {"mean_charges_e": {"Ba": 1.19, "In": -0.25, "Sn": -0.38}, "charges_of_unlike_sites_e": {"Ba1": 1.12, "Ba2": 1.26, "Sn1": -0.25, "Sn2": -0.41}, "mean_basin_volumes_Å3": {"Ba": 28.3, "In": 29.2, "Sn": 33.0}}, "ground_state": {"method": "r²SCAN", "program": "our DFT code", "energy_above_hull_meV_per_atom": 114, "magnetic_order": "none"}, "run_times": {"this_property": ["Our DFT code, r²SCAN single point with Bader charges (9 atoms, 294 k-points): 22 s on 4 vCPUs (AMD EPYC)."]}}